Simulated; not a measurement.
{"formula": "BiMnS2Br", "space_group": "C2/m", "property": "phonon spectrum", "method": {"name": "harmonic phonons by finite displacements in r²SCAN", "program": "The DFT code for the forces and phonopy 4.13 for the interpolation, with our own scripts for the force constants and sums", "known_error": "In our tests of r²SCAN on magnetic insulators, mostly with a U, the highest optical frequency at Γ, without any longitudinal shift, was typically 1% from the measured one and at worst 35% (17 crystals), and the entropy, which lacks the spins' part, up to 22% too low (4)."}, "notes": ["The force constants are from frozen waves at 8 distinct wavevectors, on a superlattice that is at least 7 Å across.", "Its magnetic state has less symmetry than its space group, as has any distortion that comes with it, which can split modes, and where it makes two kinds of one named point, the softer is listed.", "The LO–TO splitting is from Born charges and ε∞ found by perturbation theory with PBEsol+U, on the crystal as relaxed in PBEsol+U, with a U of 3.9 eV on Mn, so the longitudinal modes and the highest frequency are less sure than the rest.", "The optical frequencies at Γ are without the shift of the longitudinal modes.", "The sums over the modes are given whether or not the crystal survives to each temperature, and leave out anharmonicity, thermal expansion and the spins' part.", "An instability between the calculated wavevectors could be missed, as could a weak one to a uniform strain.", "The Debye temperature is that of a Debye spectrum with the same mean frequency, and can lie far from the usual one, which rests on the sound waves.", "Wavevectors q are in the reciprocal axes of the conventional cell.", "The vibrations are calculated without spin–orbit coupling, which can shift them with such heavy atoms.", "The remaining notes are on the crystal's structure and ground state.", "Without spin–orbit coupling, the gap in r²SCAN of a compound of Pb, Bi or Po can be far wider than the real one, as it is in PbTe and Bi₂Te₃.", "With spin–orbit coupling a gap in r²SCAN is usually too narrow, so it needn't be nearer the real one than the gap without.", "r²SCAN can choose the wrong magnetic order, or give one to a crystal that really has none."], "caution": "Some of these results are doubtful; see the notes after them.", "values": {"has_imaginary_modes": false, "highest_frequency_cm-1": 312, "optical_frequencies_at_gamma_cm-1": [36, 49, 59, 63, 64, 82, 83, 87, 95, 104, 126, 128, 137, 138, 138, 163, 176, 192, 194, 225, 230, 255, 263, 276, 279, 290, 304], "highest_longitudinal_frequency_at_gamma_cm-1": 310, "frequencies_at_zone_boundary_cm-1": {"q = (0, 0, 1/2)": [26, 29, 34, 43, 44, 49, 62, 73, 81, 82, 94, 95, 108, 127, 130, 135, 143, 145, 166, 176, 182, 200, 225, 230, 256, 262, 286, 292, 297, 311], "q = (1, 0, 0)": [34, 37, 38, 45, 55, 61, 61, 63, 81, 82, 82, 82, 99, 123, 128, 137, 140, 180, 186, 190, 190, 210, 224, 224, 254, 269, 272, 285, 295, 305], "q = (1, 0, 1/2)": [35, 37, 38, 42, 59, 62, 63, 69, 75, 81, 82, 86, 114, 129, 134, 139, 140, 163, 177, 186, 190, 207, 223, 224, 247, 265, 278, 287, 296, 307], "q = (1/2, 1/2, 1/2)": [44, 44, 55, 63, 72, 76, 79, 82, 87, 90, 97, 107, 119, 127, 135, 139, 141, 159, 179, 179, 188, 217, 232, 240, 246, 253, 273, 279, 287, 293], "q = (1/2, 1/2, 0)": [44, 46, 55, 66, 68, 75, 78, 78, 87, 96, 99, 102, 106, 120, 127, 139, 159, 162, 178, 184, 186, 217, 232, 240, 248, 254, 270, 279, 287, 292]}, "dispersion_cm-1": {"(ζ, 0, 0)": {"ζ = 0": [0, 0, 0, 36, 49, 62, 63, 67, 82, 83, 87, 95, 104, 127, 128, 137, 138, 159, 176, 191, 192, 210, 225, 230, 263, 273, 276, 279, 290, 307], "ζ = 1/2*": [23, 27, 36, 39, 53, 57, 64, 66, 72, 81, 88, 89, 102, 128, 129, 133, 139, 171, 183, 188, 190, 210, 224, 227, 259, 270, 273, 283, 293, 306], "ζ = 1": [34, 37, 38, 45, 55, 61, 61, 63, 81, 82, 82, 82, 99, 123, 128, 137, 140, 180, 186, 190, 190, 210, 224, 224, 254, 269, 272, 285, 295, 305]}, "(0, ζ, 0)": {"ζ = 0": [0, 0, 0, 36, 57, 59, 63, 64, 82, 83, 87, 95, 104, 126, 137, 137, 138, 163, 176, 192, 194, 212, 225, 255, 260, 263, 276, 279, 290, 304], "ζ = 1/2*": [45, 45, 55, 65, 70, 76, 79, 85, 86, 87, 99, 103, 107, 119, 130, 139, 150, 171, 177, 178, 202, 203, 234, 241, 245, 256, 269, 281, 286, 292], "ζ = 1": [34, 37, 38, 45, 55, 61, 61, 63, 81, 82, 82, 82, 99, 123, 128, 137, 140, 180, 186, 190, 190, 210, 224, 224, 254, 269, 272, 285, 295, 305]}, "(0, 0, ζ)": {"ζ = 0": [0, 0, 0, 36, 49, 59, 63, 81, 82, 83, 87, 95, 108, 127, 128, 137, 138, 147, 171, 176, 192, 194, 225, 230, 255, 263, 279, 290, 302, 310], "ζ = 1/4*": [17, 18, 29, 36, 49, 51, 64, 77, 81, 83, 91, 95, 108, 128, 129, 136, 137, 149, 168, 176, 186, 198, 225, 230, 256, 263, 283, 291, 300, 310], "ζ = 1/2": [26, 29, 34, 43, 44, 49, 62, 73, 81, 82, 94, 95, 108, 127, 130, 135, 143, 145, 166, 176, 182, 200, 225, 230, 256, 262, 286, 292, 297, 311]}}, "density_of_states": {"bin_width_cm-1": 20, "percent_of_modes": [1, 4, 9, 12, 11, 7, 7, 5, 7, 5, 3, 5, 6, 5, 8, 1]}, "mean_frequency_cm-1": 150, "mean_frequency_by_element_cm-1": {"Bi": 75, "Mn": 129, "S": 225, "Br": 98}, "debye_temperature_of_the_mean_frequency_K": 288, "widest_gap_cm-1": 0, "zero_point_energy_meV_per_atom": 27.9, "vibrational_free_energy_meV_per_atom": {"50 K": 27, "100 K": 21, "200 K": -3, "298 K": -37, "600 K": -187, "1000 K": -444}, "vibrational_entropy_J_per_K_mol_atoms": {"50 K": 6.3, "100 K": 15.5, "200 K": 29.2, "298 K": 38.4, "600 K": 55.3, "1000 K": 68.0}, "isochoric_heat_capacity_J_per_K_mol_atoms": {"50 K": 9.6, "100 K": 16.9, "200 K": 22.2, "298 K": 23.6, "600 K": 24.6, "1000 K": 24.8}, "isochoric_specific_heat_at_298_K_J_per_g_K": 0.289, "mean_on_site_force_constant_N_per_m": {"Bi": 109, "Mn": 63, "S": 103, "Br": 51}, "rms_displacement_along_one_axis_at_298_K_Å": null, "rms_displacement_along_one_axis_at_0_K_Å": null, "rms_displacement_by_axis_at_298_K_Å": null}, "structure": {"cell": {"a": 12.711, "b": 3.938, "c": 9.492, "beta": 91.71}, "sites": [["Bi", "4i", 0.287, 0, 0.1975], ["Mn", "2a", 0, 0, 0], ["Mn", "2c", 0, 0, 0.5], ["S", "4i", 0.0709, 0, 0.7552], ["S", "4i", 0.3629, 0, 0.9462], ["Br", "4i", 0.3652, 0, 0.5633]], "relaxed_in": "r²SCAN", "starting_structure": "a calculated one from the Materials Project"}, "ground_state": {"method": "r²SCAN", "program": "dft", "energy_above_hull_meV_per_atom": 0, "magnetic_order": "antiferromagnetic"}, "notes_on_the_results": {"notes": ["No mode is imaginary at the wavevectors that were calculated. Between them the interpolation dips to 24i cm⁻¹ in a few modes, which is probably its own error. Calculated directly at q = (1/5, 1/5, 1/5), where it gave 22i, the lowest mode is 35 cm⁻¹.", "The zone's boundary is listed only where a wave doubles the cell. The softest mode there has 80% of its kinetic energy on Bi and 12% on S, and moves the atoms mostly along b. Bi moves furthest.", "The spectrum has no gap wider than 6 cm⁻¹.", "The displacements are unsettled and may be far off, and the sums at 50 to 200 K are less sure than the rest, since they rest on the longest waves, which the interpolation makes too soft.", "The forces are those of its calculated antiferromagnetic order at 0 K.", "The dispersion's lines are in the reciprocal axes of the conventional cell, and run from Γ up to the wave that doubles the primitive cell. A point with * is interpolated, which is least sure for the lowest branches, and can make a real mode imaginary. At ζ = 0 the longitudinal modes have their shift for that direction. On a superlattice under 10 Å across, a low mode with * can be off by half or more, as one was in our test of HfVGe. The moments make some equivalent directions unlike. Each line is only one of those, and its indices don't say which. Here the interpolation may well make the lowest modes too soft."]}, "run_times": {"this_property": ["r²SCAN single point, 168 runs (spin-polarised): from 18 s (20 atoms, 64 k-points) to 3.0 min (100 atoms, 12 k-points) on 16 vCPUs (AMD EPYC), summing to 2.8 h.", "PBEsol+U single point (20 atoms, 24 k-points, spin-polarised): 20 s on 4 vCPUs (AMD EPYC).", "PBEsol+U single point (20 atoms, 80 k-points, spin-polarised): 17 s on 16 vCPUs (AMD EPYC).", "PBEsol+U relaxation (20 atoms, 24 k-points, spin-polarised, 9 steps): 21 s on 16 vCPUs (AMD EPYC).", "PBEsol+U single point with band energies, 2 runs (20 atoms, 80 k-points, spin-polarised): 28 s (bands at 45 k-points) and 38 s (bands at 109 k-points) on 16 vCPUs (AMD EPYC).", "PBEsol+U DFPT permittivity and Born charges with their ground state (20 atoms, 48 k-points, further k-points of its own for the field's response, spin-polarised): 1.9 min on 16 vCPUs (AMD EPYC).", "phonopy, phonon spectrum and thermal properties from given force constants (10 atoms): 3 s on 4 vCPUs (Intel Xeon).", "phonopy, phonon density of states from given force constants (10 atoms): 2 s on 4 vCPUs (Intel Xeon).", "phonopy, phonon dispersion from given force constants (10 atoms): 1 s on 4 vCPUs (Intel Xeon).", "Together these used 46 vCPU-hours."]}}